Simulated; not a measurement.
{"formula": "MnFeRhSi", "space_group": "F-43m", "property": "orbital make-up of the electronic states", "method": {"name": "r²SCAN, with Löwdin's projections of the states", "program": "our DFT code", "known_error": "In our tests on 61 crystals, our DFT code and VASP agreed within 0.05 eV on a centre and 1 point on a share nine times in ten, but another choice of orbitals often changes a share by 10 to 60% of itself, and typically moves a centre by 0.1 eV, or by 0.3 for an early metal's d and 0.7 for a metal's p."}, "notes": ["Our DFT code projects the states on free atoms' orbitals, made orthogonal by Löwdin's method, and our own script averages over energy, so counts and shares are approximate.", "A shell's centre is the mean energy of the middle 80% of its filled states, over all its element's atoms, and its marks are the means around their 10% and 90% points. Its count includes its share of the bonds, so a formally empty shell has one too.", "Energies are from the Fermi level, and states are counted down to −12 eV, or −17 for Si 3p. A shell may have gaps between its marks, so its centre is a mean and needn't be a level. Weight in a distant band can pull a mark far out, and the centre too.", "Densities of states are of both spins, and are converged to about 5%, except beside narrow peaks and in dips. Those at the Fermi level are averaged over about 0.1 eV, so beside a steep edge they take in its tail.", "The rest of the states lies in shells that aren't named, such as most elements' outer s, or in no orbital, as between the atoms. Most metals' empty p shells aren't projected on, so their neighbours' counts and shares take in part of that weight.", "The remaining notes are on the crystal's structure and ground state.", "r²SCAN puts the magnetic metals Cr, Fe and Co too low in energy beside many of their compounds, so one that has been made can seem unstable, most of all where that element is among its competing phases.", "r²SCAN can give a metal moments that are too large, or that the real one lacks, and can choose the wrong order."], "caution": "The crystal's structure or ground state is in some doubt; see the notes after the results.", "structure": {"cell": {"a": 5.8}, "sites": [["Mn", "4a", 0, 0, 0], ["Fe", "4c", 0.25, 0.25, 0.25], ["Rh", "4d", 0.75, 0.75, 0.75], ["Si", "4b", 0.5, 0.5, 0.5]], "relaxed_in": "r²SCAN", "starting_structure": "a calculated one from the Open Quantum Materials Database"}, "values": {"filled_shells": {"Mn 3d": {"electrons_per_atom": 5.7, "centre_eV": -2.72, "lower_mark_eV": -5.1, "upper_mark_eV": -0.9}, "Fe 3d": {"electrons_per_atom": 7.0, "centre_eV": -1.84, "lower_mark_eV": -4.4, "upper_mark_eV": -0.6}, "Rh 4d": {"electrons_per_atom": 8.4, "centre_eV": -3.68, "lower_mark_eV": -5.9, "upper_mark_eV": -1.3}, "Si 3p": {"electrons_per_atom": 3.0, "centre_eV": -4.71, "lower_mark_eV": -6.8, "upper_mark_eV": -1.6}}, "states_at_the_fermi_level_per_eV_per_atom": 0.37, "mean_states_per_eV_per_atom_in_ranges_from_the_fermi_level": {"−1.5 to 0 eV": 0.95, "−0.3 to 0 eV": 0.38, "0 to 0.3 eV": 0.49, "0 to 1.5 eV": 0.42}, "shares_at_the_fermi_level_percent": {"Fe 3d": 41, "Mn 3d": 20, "Rh 4d": 19, "Si 3p": 10, "the rest": 9}, "states_at_the_fermi_level_per_eV_per_atom_of_its_element": {"Mn 3d": 0.29, "Fe 3d": 0.61, "Rh 4d": 0.29, "Si 3p": 0.15}}, "ground_state": {"method": "r²SCAN", "program": "our DFT code", "energy_above_hull_meV_per_atom": 120, "magnetic_order": "antiferromagnetic"}, "notes_on_the_results": {"notes": ["Within 1.5 eV of the Fermi level the density of states, per eV and atom and averaged over about 0.1 eV, is highest (1.62) at −1.05 eV. It stays above half of that from −2.73 to −0.53 eV, which reaches beyond those 1.5 eV. Within 1.5 eV of the Fermi level it is lowest (0.29) at +0.95 eV.", "The remaining notes are on the crystal's structure and ground state.", "In its magnetic order, a distortion strains the crystal by up to 0.8% and shifts atoms by up to 0.09 Å, which is averaged out in the structure that is given."]}, "run_times": {"this_property": ["Our DFT code, r²SCAN single point with density of states (16 atoms, 10×10×10 k-mesh, 19×19×19 k-mesh for the density of states, spin-polarised): 8.8 min on 16 vCPUs (AMD EPYC)."]}}